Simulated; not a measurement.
{"formula": "PoO2", "space_group": "Fm-3m", "property": "point defect", "of": {"defect": "O vacancy"}, "method": {"name": "HSE06 supercell at one k-point, with the atoms held where r²SCAN left them after a search in PBEsol, and corrected for its size", "program": "VASP 6.6.1, with our DFT code for the band gap and the permittivities, and pydefect 0.10.1 for the correction", "known_error": "Seven anion vacancies' levels were 0.5 eV from measured ones on average."}, "notes": ["In such a compound of Po, HSE06's gap may be too wide as well as too narrow, and the levels' depths err with it.", "The remaining notes are on the crystal's structure and ground state.", "A real form can lie above another if it is made at high pressure or temperature. DFT can also misrank two forms, as r²SCAN puts rutile above anatase, and hcp Co above bcc.", "Nearly all the compounds of Po from which the hull is built are copies of like elements' compounds, so a missing competing phase is likelier than usual.", "Without spin–orbit coupling, the gap in r²SCAN of a compound of Pb, Bi or Po can be far wider than the real one, as it is in PbTe and Bi₂Te₃.", "With spin–orbit coupling a gap in r²SCAN is usually too narrow, so it needn't be nearer the real one than the gap without."], "caution": "Some of these results are doubtful; see the notes after them.", "values": {"host_band_gap_eV": 2.58, "stable_charges": null, "transition_levels": [{"charges": "+2/0", "above_valence_band_eV": 2.22, "below_conduction_band_eV": 0.36}]}, "structure": {"cell": {"a": 5.453}, "sites": [["Po", "4a", 0, 0, 0], ["O", "8c", 0.25, 0.25, 0.25]], "relaxed_in": "r²SCAN", "starting_structure": "a measured one from the Crystallography Open Database"}, "ground_state": {"method": "r²SCAN", "program": "our DFT code", "energy_above_hull_meV_per_atom": 73, "magnetic_order": "none"}, "notes_on_the_results": {"notes": ["Charges from +2 to 0 were calculated, in a supercell of 60 atoms whose images lie 10.2 Å apart. There, at one mean-value k-point, away from Γ, VASP relaxed five defect structures with PBEsol, and then, with r²SCAN, the best at each charge that the defect held. A relaxation stops, often at its first step in the second functional, once it is predicted to gain under 4 meV more in the first or 8 meV in the second, and that gain is counted. One that runs out of steps may have up to 50 meV left. The size correction (after Kumagai and Oba) uses a static permittivity of over 200.", "VASP then ran HSE06 on two of the defect's structures and on the perfect cell, with the atoms held. Those are the states that were stable in r²SCAN or might become so, and the hybrid hasn't tested any other charge. The valence-band top is the perfect cell's highest level, moved by r²SCAN's step from its k-point to the true top, and the gap of 2.6 eV is HSE06's by our DFT code. These values leave out spin–orbit coupling, which narrows the ground state's gap by 0.62 eV.", "The study in r²SCAN has these doubts. A separate search, for the crystal's doping limits, found this defect lower, with a formation energy at the valence-band top of −4.18 eV at a charge of +3. So which charges are stable isn't settled, nor is any level or energy that this undercuts. The hybrid ran only on its structures, so a level beside a charge of +3 isn't settled here either.", "As the Fermi level rises through the gap, the defect's charge seems to go from +2 to 0. (+2/0) lies 2.22 eV above the valence-band top and 0.36 eV below the conduction-band bottom. It takes more than one electron at once (negative U), and there the charge +1 lies 0.36 eV higher by a hydrogen-like estimate. No negative state was found to be stable in the gap.", "Counting from the valence-band top, the study from r²SCAN's energies, in the same gap, has (+2/0) at 2.27 eV.", "At a charge of +2, its 4 nearest Po (at first 2.36 Å away) move about 0.2 Å outwards, and its 6 nearest O (at first 2.73 Å away) move about 0.15 Å inwards. At a charge of 0, its 4 nearest Po (at first 2.36 Å away) move about 0.05 Å outwards, and its 6 nearest O (at first 2.73 Å away) move about 0.05 Å outwards.", "No run was made at a negative charge, since the search stops where PBEsol shows no level of the defect's own for more electrons, so such a state isn't ruled out.", "The remaining notes are on the crystal's structure and ground state.", "Its volume ends 9% smaller than in the measured structure from which it began, which is beyond the usual error.", "The crystal lies 73 meV per atom above another structure of this formula, one built by analogy with a form of TeO₂, in space group Pbca."]}, "run_times": {"this_property": ["Our DFT code, r²SCAN single point (3 atoms, 6×6×6 k-mesh): 2 s on 4 vCPUs (AMD EPYC).", "Our DFT code, HSE06 single point with band energies (3 atoms, 6×6×6 k-mesh, bands at 2 k-points): 9 s on 16 vCPUs (AMD EPYC).", "Our DFT code, r²SCAN single point with band energies (3 atoms, 432 k-points, bands at 4 k-points): 2 s on 4 vCPUs (AMD EPYC).", "Our DFT code, r²SCAN DFPT Γ-point phonons, permittivity and Born charges with their ground state (3 atoms, 6×6×6 k-mesh, 6×6×6 k-mesh for the field's response in a reduced basis, 10×10×10 k-mesh for the sum of the electric susceptibility): 22 s on 4 vCPUs (Intel Xeon 6975P-C).", "Our DFT code, r²SCAN DFPT Γ-point phonons with their ground state (3 atoms, 1,024 k-points): 1.9 min on 4 vCPUs (AMD EPYC 7R43).", "pydefect, finite-size charge corrections, 5 runs: 2 to 3 s each on 4 vCPUs, summing to 12 s.", "Its runs, timed or not, include those on the perfect crystal, and the semilocal search for the defect's structures."]}}